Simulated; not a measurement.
{"formula": "SrPbHgCl6", "space_group": "P-31c", "property": "electric field gradients and quadrupole couplings", "method": {"name": "r²SCAN+rVV10", "program": "dft", "known_error": "These runs use's own PAW data, which differ from the ground state's."}, "notes": ["The gradients are for atoms at rest. Vzz is the tensor's principal value of largest size. A coupling is the size of eQVzz/h, for the isotope's tabulated quadrupole moment Q (Stone, IAEA, INDC(NDS)-0833, 2021).", "Spin–orbit coupling is left out, which can move the gradients at and beside Pb and Hg. In our tests it moved some heavy elements' by next to nothing, and Bi's in Bi₂Se₃ by over half.", "We haven't compared a gradient at Pb and Hg with measurement, so the known error doesn't cover it.", "The remaining notes are on the crystal's structure and ground state.", "Without spin–orbit coupling, the gap in r²SCAN+rVV10 of a halide of Tl or Pb is typically about 10% too narrow.", "With spin–orbit coupling a gap in r²SCAN+rVV10 is usually too narrow, so it needn't be nearer the real one than the gap without."], "structure": {"cell": {"a": 7.066, "c": 12.312}, "sites": [["Sr", "2c", "1/3", "2/3", 0.25], ["Pb", "2b", 0, 0, 0], ["Hg", "2d", "2/3", "1/3", 0.25], ["Cl", "12i", 0.0227, 0.3562, 0.6254]], "relaxed_in": "r²SCAN+rVV10", "starting_structure": "a calculated one from the Alexandria database"}, "values": {"sites": {"Sr": {"Vzz_1e21_V_per_m2": 1.88, "asymmetry": 0.0, "isotope": "87Sr", "quadrupole_coupling_size_MHz": 13.8, "highest_NQR_line_MHz": 2.31}, "Pb": {"Vzz_1e21_V_per_m2": 3.19, "asymmetry": 0.0}, "Hg": {"Vzz_1e21_V_per_m2": 0.072, "asymmetry": 0.0, "Vzz_axis": "along c", "isotope": "201Hg", "quadrupole_coupling_size_MHz": 0.671, "highest_NQR_line_MHz": 0.335}, "Cl": {"Vzz_1e21_V_per_m2": 9.91, "asymmetry": 0.65, "isotope": "35Cl", "quadrupole_coupling_size_MHz": 19.6, "highest_NQR_line_MHz": 10.4}}}, "ground_state": {"method": "r²SCAN+rVV10", "program": "dft", "energy_above_hull_meV_per_atom": 77, "magnetic_order": "none"}, "run_times": {"this_property": ["r²SCAN+rVV10 single point with electric field gradients (18 atoms, 75 k-points): 36 s on 4 vCPUs (Intel Xeon)."]}}